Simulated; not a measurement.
{"formula": "Ti2CrCo", "space_group": "Fm-3m", "property": "relaxed structure and formation energy", "method": {"name": "r²SCAN", "program": "dft", "known_error": "On magnetic metals in our tests, it missed measured formation enthalpies by 0.08 eV per atom and volumes by 2% on average. Its competing phases and elements may have used any of our builds. Put on one zero, their energies agreed within 0.13 meV per atom in nine of ten, but about one magnetic run in fifty ended in another state."}, "notes": ["A learned potential took the relaxation's first steps, and DFT finished it. No distortion of lower symmetry was looked for, except any that an order of spins or orbitals brings, so the crystal may be unstable against one.", "The hull is built from a list of measured and predicted phases of these elements, in the same method. Most of those were relaxed by a learned potential and then loosely by DFT, which in a few left the potential's cell as it was.", "In our tests the cohesive energies of 22 transition metals missed by 0.4 eV per atom on average, and a compound carries its elements' errors in proportion.", "The states at the Fermi level are averaged over about 0.1 eV.", "Our list of phases has no other structure of this formula, so none was compared.", "r²SCAN puts the magnetic metals Cr, Fe and Co too low in energy beside many of their compounds, so one that has been made can seem unstable, most of all where that element is among its competing phases. In our tests, the formation energies of CoSb, Co₂P, Zr₂Co, HfCo₂, FeGe, FeSi and Cr₃Si lay about 0.1 to 0.2 eV per atom above measured ones, but those of Pt's alloys with Cr or Fe (CrPt₃, FePt, FePt₃ and Fe₃Pt) lay about as far below.", "r²SCAN can give a metal moments that are too large, or that the real one lacks, and can choose the wrong order."], "structure": {"cell": {"a": 6.084}, "sites": [["Ti", "8c", 0.25, 0.25, 0.25], ["Cr", "4a", 0, 0, 0], ["Co", "4b", 0.5, 0.5, 0.5]], "relaxed_in": "r²SCAN", "before_relaxation": {"source": "a calculated one from the Alexandria database", "space_group": "Fm-3m", "cell": {"a": 5.98}, "sites": [["Ti", "8c", 0.25, 0.25, 0.25], ["Cr", "4a", 0, 0, 0], ["Co", "4b", 0.5, 0.5, 0.5]]}}, "values": {"formation_energy_eV_per_atom": -0.105, "energy_above_hull_meV_per_atom": 99, "cohesive_energy_eV_per_atom": 4.5, "band_gap_eV": 0.0, "states_at_fermi_level_per_eV_per_atom": 1.01, "unenhanced_sommerfeld_coefficient_mJ_per_K2_per_mol_of_atoms": 2.38, "density_g_per_cm3": 6.1, "volume_Å3_per_atom": 14.08, "magnetic_order": "ferrimagnetic", "kind_of_order_is_decided_in_this_method": true, "net_moment_μB_per_formula_unit": 2.4, "dimensions_of_bonding": 3, "is_polar": false, "nearest_neighbours_Å": {"Ti–Co": 2.63, "Ti–Cr": 2.63}, "neighbours": {"Ti": "4 Co at 2.63 Å, 4 Cr at 2.63 Å and 6 Ti at 3.04 Å", "Cr": "8 Ti at 2.63 Å and 6 Co at 3.04 Å", "Co": "8 Ti at 2.63 Å and 6 Cr at 3.04 Å"}, "lowest_mixture_of_other_formulas": [{"formula": "TiCo", "space_group": "Pm-3m", "share_of_atoms": 0.5, "formation_energy_eV_per_atom": -0.408, "structure_is_from": "the Materials Project"}, {"formula": "Cr", "share_of_atoms": 0.25}, {"formula": "Ti", "share_of_atoms": 0.25}], "energy_above_that_mixture_meV_per_atom": 99}, "notes_on_the_results": {"notes": ["The formation energy is relative to ω-Ti (lower in r²SCAN than its usual form), antiferromagnetic bcc Cr and ferromagnetic fcc Co (lower in r²SCAN than its usual form).", "The relaxed crystal is itself among the listed phases, one built by analogy with a form of Ti₂MnCo."]}, "run_times": {"relaxation_and_ground_state": ["The learned potential PET-OMat, first guess at the structure, which DFT may not use (4 atoms): 10 s on 4 vCPUs (AMD EPYC).", "r²SCAN single point, 2 runs (4 atoms, spin-polarised): 20 s (8×8×8 k-mesh, light settings) and 50 s (6×6×6 k-mesh) on 4 vCPUs (Intel Xeon).", "r²SCAN relaxation (4 atoms, 9×9×9 k-mesh, spin-polarised, 10 steps): 27 s on 4 vCPUs (Intel Xeon).", "r²SCAN relaxation, 5 runs (spin-polarised): from 11 s (4 atoms, 16×16×16 k-mesh, 5 steps) to 48 s (8 atoms, 2,048 k-points, 6 steps) on 16 vCPUs (Intel Xeon), summing to 2.3 min.", "r²SCAN single point, 13 runs: from 6 s (4 atoms, 8×8×8 k-mesh, light settings) to 78 s (16 atoms, 128 k-points, spin-polarised, light settings) on 4 vCPUs (Intel Xeon), summing to 6.0 min.", "r²SCAN single point, 2 runs (spin-polarised): 35 s (16 atoms, 1,024 k-points) and 41 s (8 atoms, 2,048 k-points) on 16 vCPUs (Intel Xeon).", "r²SCAN single point with band energies (4 atoms, 16×16×16 k-mesh, bands at 307 k-points, spin-polarised): 35 s on 16 vCPUs (Intel Xeon).", "Together these used 97 vCPU-minutes."]}}